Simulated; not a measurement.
{"formula": "La5PdAu2", "space_group": "Pbam", "property": "plasma frequency and Fermi velocity", "method": {"name": "r²SCAN", "program": "The DFT code and BoltzTraP2 26.3.1", "known_error": "In our tests on 28 metals, its plasma frequencies missed the measured ones by 13% in the median and were mostly too high, most of all in the magnets Fe and FeSn, at 1.7 and 2.6 times the measured."}, "notes": ["BoltzTraP2 interpolated the bands from 1376 irreducible k-points. The sums over the Fermi surface are at 300 K, without spin–orbit coupling. The plasma frequency is Drude's, unscreened. All electrons are taken to have one mean free path λ, which isn't calculated. Correlations that make electrons heavier are left out."], "values": {"plasma_frequency_eV": 2.35, "rms_fermi_velocity_1e5_m_per_s": 2.47, "resistivity_times_mean_free_path_1e-16_ohm_m2": 24.0, "lowest_plasma_frequency_eV": 2.04, "highest_plasma_frequency_eV": 2.65, "resistivity_times_mean_free_path_along_best_axis_1e-16_ohm_m2": 19.1, "resistivity_times_mean_free_path_along_worst_axis_1e-16_ohm_m2": 32.2}, "structure": {"cell": {"a": 9.357, "b": 12.495, "c": 4.144}, "sites": [["La", "2a", 0, 0, 0], ["La", "4g", 0.1501, 0.2894, 0], ["La", "4h", 0.1859, 0.5805, 0.5], ["Pd", "2c", 0, 0.5, 0], ["Au", "4h", 0.0714, 0.821, 0.5]], "relaxed_in": "r²SCAN", "starting_structure": "a calculated one from the Alexandria database"}, "ground_state": {"method": "r²SCAN", "program": "dft", "energy_above_hull_meV_per_atom": 52, "magnetic_order": "none"}, "notes_on_the_results": {"notes": ["The plasma frequency is 2.65 eV along b, 2.33 along c and 2.04 along a, with a root mean square of 2.35. On their own k-mesh, these sums have 1.05 states per eV and atom at the Fermi level.", "The resistivity times λ is 19.1 × 10⁻¹⁶ Ω m² along b, 23.9 along c and 32.2 along a, with a harmonic mean of 24.0."]}, "run_times": {"this_property": ["r²SCAN single point with band energies, 10 runs (16 atoms, 120 k-points): from 31 s (bands at 40 k-points) to 2.4 min (bands at 528 k-points) on 16 vCPUs (Intel Xeon), summing to 14 min.", "BoltzTraP2, band interpolation and Boltzmann transport, 5 runs (16 atoms): from 2 s (12 bands, 40 irreducible k-points) to 10 s (13 bands, 1,376 irreducible k-points) on 4 vCPUs (AMD EPYC), summing to 20 s.", "Together these used 3.7 vCPU-hours."]}}